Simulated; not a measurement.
{"formula": "Sr2CoScO6", "space_group": "C2/m", "property": "magnetic moments under pressure", "method": {"name": "r²SCAN+U (U = 2.3 eV on Co), from cells of slightly less and more volume with the shape and atoms relaxed, at 0 K", "program": "dft", "known_error": "In our tests of r²SCAN on three strongly magnetic metals, the net moment's fall with pressure was within 12% of the measured one in two of them, but three times too small in YFe₂, and in 29 crystals whose d ln m/d ln V was 1 or more, another meta-GGA found no magnetic order in half, and typically differed by a factor of two in the rest."}, "notes": ["The remaining notes are on the crystal's structure and ground state.", "r²SCAN+U can choose the wrong magnetic order, or give one to a crystal that really has none.", "With a U, an order of the d orbitals can distort a crystal far more than it really does."], "caution": "Some of these results are doubtful; see the notes after them.", "structure": {"cell": {"a": 9.575, "b": 5.515, "c": 9.579, "beta": 109.6}, "sites": [["Sr", "4i", 0.1255, 0, 0.3728], ["Sr", "4i", 0.3752, 0, 0.1231], ["Co", "2a", 0, 0, 0], ["Co", "2d", 0, 0.5, 0.5], ["Sc", "4i", 0.2511, 0, 0.7528], ["O", "4i", 0.1172, 0, 0.8795], ["O", "4i", 0.3792, 0, 0.6169], ["O", "8j", 0.1168, 0.2652, 0.618], ["O", "8j", 0.1197, 0.2381, 0.1192]], "relaxed_in": "r²SCAN+U (U = 2.3 eV on Co)", "starting_structure": "a calculated one from the Alexandria database"}, "values": {"log_moment_slope_with_log_volume": 0.44, "hydrostatic_bulk_modulus_GPa": 161}, "ground_state": {"method": "r²SCAN+U", "program": "dft", "energy_above_hull_meV_per_atom": 46, "magnetic_order": "ferromagnetic", "kind_of_order_is_decided_in_this_method": false}, "notes_on_the_results": {"notes": ["With 2% less and more volume (steps of 0.02 in ln V), and the shape and atoms relaxed, in the same magnetic order, the pressure changes by +3.35 and −3.07 GPa, which is a bulk modulus of 161 GPa. Each 1% of volume changes a by 0.34%, b by 0.33% and c by 0.34%, and the angles too.", "The integral of the spin density's size, which is 0.23 μB per atom, changes by −0.84% when squeezed and by +0.91% when stretched, so d ln m/d ln V is 0.44. The net moment doesn't change.", "Its elastic constants didn't settle whether the structure is mechanically stable, and these results are for it with its symmetry kept.", "The remaining notes are on the crystal's structure and ground state.", "The crystal's structure is within 0.1 Å of space group Fm-3m.", "The crystal's relaxation began in space group Fm-3m with 10 atoms in the primitive cell, and didn't keep that symmetry.", "The magnetic order is undecided, since an order that lay near or below parallel spins in rougher runs has no final run on this structure.", "The crystal comes out as a metal with its U, which suits insulators: a U favours moments, and an order of charges or orbitals that would open a gap can be missed."]}, "run_times": {"this_property": ["r²SCAN+U relaxation in a fixed cell, 9 runs (20 atoms, 405 k-points, spin-polarised): from 86 s (4 steps) to 4.0 min (5 steps) on 16 vCPUs, summing to 22 min."]}}